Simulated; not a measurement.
{"formula": "Nb2Ir2GaSb", "space_group": "I-42d", "property": "point defect", "of": {"defect": "Sb vacancy"}, "method": {"name": "r²SCAN supercell at one k-point, searched from several starting structures in PBEsol, corrected for its size, and set against HSE06's band edges", "program": "VASP 6.6.1, with our DFT code for the band edges and the permittivity, and pydefect 0.10.1 for the correction"}, "notes": ["Charges from +3 to −3 were calculated, in a supercell of 60 atoms whose images lie 11.4 Å apart. There, at one mean-value k-point, away from Γ, VASP relaxed 17 defect structures with PBEsol, and then, with r²SCAN, the best at each charge that the defect held. A relaxation stops, often at its first step in the second functional, once it is predicted to gain under 4 meV more in the first or 8 meV in the second, and that gain is counted. One that runs out of steps may have up to 50 meV left. The size correction (after Kumagai and Oba) uses a static permittivity of 28, from our DFT code's perturbation theory with r²SCAN. That functional gives this crystal a direct gap of only 0.55 eV, so the permittivity is a rough one, from a coarse k-mesh that avoids the points of high symmetry.", "The remaining notes are on the crystal's structure and ground state.", "In an intermetallic compound, boride, carbide or silicide of a transition metal, the gap in r²SCAN can be too wide as well as too narrow."], "caution": "Some of these results are doubtful; see the notes after them.", "structure": {"cell": {"a": 6.107, "c": 12.198}, "sites": [["Nb", "8c", 0, 0, 0.2445], ["Ir", "8d", 0.2458, 0.25, 0.125], ["Ga", "4a", 0, 0, 0], ["Sb", "4b", 0, 0, 0.5]], "relaxed_in": "r²SCAN", "starting_structure": "a calculated one from the Open Quantum Materials Database"}, "values": {"host_band_gap_eV": 0.97, "stable_charges": null, "transition_levels": [{"charges": "+1/0", "above_valence_band_eV": 0.5, "below_conduction_band_eV": 0.48}], "formation_energy_with_fermi_level_at_valence_band_top_eV": {"+1": 3.31, "0": 3.81, "-3": 6.93}, "formation_energy_with_fermi_level_in_mid_gap_eV": 3.8, "growth_for_these_energies": {"favours_the_defect": "most", "chemical_potentials_from_elements_at_0_K_eV": {"Sb": -1.02}, "in_equilibrium_with": ["solid NbIrGa from OQMD", "solid NbIr from the Materials Project"]}, "opposite_growth": {"chemical_potentials_from_elements_at_0_K_eV": {"Sb": -0.15}, "in_equilibrium_with": ["solid GaSb from the Materials Project", "solid IrSb₃ from the Materials Project", "solid NbSb₂ from the Materials Project"], "adds_to_formation_energy_eV": 0.87}, "unpaired_electrons": {"+1": 0, "0": 1}, "capture_of_a_carrier": {"charge_before": 0, "captures": "hole", "zero_phonon_line_eV": 0.5, "relaxation_energy_eV": 0.07, "mean_phonon_energy_meV": null, "huang_rhys_factor": null, "classical_barrier_to_nonradiative_capture_eV": null, "emission_peak_if_radiative_eV": 0.43, "emission_width_at_300_K_eV": 0.14}}, "ground_state": {"method": "r²SCAN", "program": "our DFT code", "energy_above_hull_meV_per_atom": 0, "magnetic_order": "none"}, "notes_on_the_results": {"notes": ["Aligned by the mean electrostatic potential, HSE06's valence-band top lies 0.26 eV below r²SCAN's, and its conduction-band bottom 0.17 eV above r²SCAN's, whose gap is 0.54 eV with the supercell's settings. These values leave out spin–orbit coupling, which narrows the ground state's gap by 0.02 eV. Unless it is said below, a deep level stays put while those edges move, so its depth changes by that edge's shift.", "It isn't known whether the defect can turn negative.", "At a charge of +1, its 4 nearest Ir (at first 2.66 Å away) move about 0.05 Å inwards, and its 6 nearest Nb (at first 3.05 to 3.12 Å away) move by under 0.05 Å on average. At a charge of 0, with one unpaired electron and 34% of the atoms' spin on two Nb, its 4 nearest Ir (at first 2.66 Å away) move about 0.05 Å inwards, and its 6 nearest Nb (at first 3.05 to 3.12 Å away) move about 0.05 Å inwards.", "At a charge of 0 the defect can capture a hole from the valence-band top, which frees 0.50 eV. The atoms then move, by 1.4 amu^½ Å in mass-weighted distance, and give 0.07 eV to phonons, so the emission peaks at 0.43 eV. Of that relaxation, 0.03 eV is the correction for the cell's size, mostly for the ions' polarisation beyond it. The motion and its forces are only those within the cell. They relax too little within the cell for the phonons' energy to be told from noise, but by a classical estimate the band is 0.14 eV wide at half its height at 300 K. As it came, that energy is 19 meV, for a Huang–Rhys factor of 3.6, which is only for information. The two states' parabolas cross 0.66 eV up, which is the classical barrier to capture without light. Any error in HSE06's gap passes into these energies. With so little relaxation the barrier can't be told from noise either. In our tests in GaN, this method's emission peaks were 0.15 to 0.9 eV too low.", "These further numbers aren't settled. A state at a charge of −1 isn't counted, since a carrier is too loosely held for this method to be trusted on its energy. If it is counted, then by r²SCAN's own states, at +1, 0, −1, −2 and −3, (0/−1) lies 0.07 eV below the conduction-band bottom. A carrier in a wide orbital is counted from its band edge there, and moves with it from r²SCAN to HSE06. The energy of so spread an electron depends on the cell. At its one k-point, the perfect crystal's lowest empty level lies 0.26 eV above the conduction-band bottom.", "A separate search, for the crystal's doping limits, found this defect lower, with a formation energy at the valence-band top of 4.48 eV at a charge of −1. So which charges are stable isn't settled, nor is any level or energy that this undercuts.", "These numbers aren't settled, and are only for information. The charges that came out stable are +1 and 0.", "At a charge of −3, where it isn't stable, the last carriers may be the band's own, which only so small a cell holds near the defect."], "on_the_method": {"known_error": "This sort of defect wasn't checked systematically, but donors' levels deeper than 0.1 eV were 0.4 eV from measured ones on average, and anion vacancies' 0.6 eV; formation energies were 0.5 eV off for Schottky and Frenkel pairs, nearly all in halides, and a like calculation of neutral oxygen vacancies was 0.8 eV off."}}, "run_times": {"this_property": ["Our DFT code, r²SCAN single point (12 atoms, 36 k-points): 15 s on 4 vCPUs (Intel Xeon).", "Our DFT code, HSE06 single point with band energies (12 atoms, 75 k-points, bands at 4 k-points): 89 s on 16 vCPUs (AMD EPYC).", "Our DFT code, r²SCAN single point with band energies (12 atoms, 75 k-points, bands at 4 k-points): 15 s on 4 vCPUs (Intel Xeon).", "Our DFT code, r²SCAN DFPT permittivity and Born charges with their ground state (12 atoms, 32 k-points): 17 min on 4 vCPUs (Intel Xeon).", "Our DFT code, r²SCAN DFPT Γ-point phonons with their ground state (12 atoms, 32 k-points): 15 min on 16 vCPUs (Intel Xeon).", "pydefect, finite-size charge corrections, 22 runs: 2 to 3 s each on 4 vCPUs (AMD EPYC), summing to 51 s.", "Its runs, timed or not, include those on the perfect crystal, and any on an element, but not those behind its hull of competing phases."]}}